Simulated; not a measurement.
{"formula": "PbSnTe2", "space_group": "R3m", "property": "point defect", "of": {"defect": "interstitial H"}, "method": {"name": "HSE06 supercell at one k-point, with the atoms held where r²SCAN+rVV10 left them after a search in PBEsol, and corrected for its size", "program": "VASP 6.6.1, with our DFT code for the band gap and the permittivities, our DFT code for the step to the valence-band top, and pydefect 0.10.1 for the correction", "known_error": "Hydrogen's levels were 0.09 eV from measured ones on average in eight semiconductors. Any check of this hybrid's levels against measurement, here or in the notes, used r²SCAN's step from the supercell's highest filled level to the valence-band top. None was repeated with the hybrid's own step, which is used here. That step is calculated in our DFT code, and is taken to be the same in VASP."}, "notes": ["Charges from +1 to −1 were calculated, in a supercell of 48 atoms whose images lie 12.2 Å apart. There, at one mean-value k-point, away from Γ, VASP relaxed 13 defect structures with PBEsol, and then, with r²SCAN+rVV10, the best at each charge that the defect held. A relaxation stops, often at its first step in the second functional, once it is predicted to gain under 4 meV more in the first or 8 meV in the second, and that gain is counted. One that runs out of steps may have up to 50 meV left. The size correction (after Kumagai and Oba) uses a static permittivity of 37 to 45 by axis.", "Only its likeliest places were calculated, so a lower one may have been missed. Only the nearest neighbours are listed, so longer bonds may be left out.", "The remaining notes are on the crystal's structure and ground state.", "Without spin–orbit coupling, the gap in r²SCAN+rVV10 of a compound of Pb, Bi or Po can be far wider than the real one, as it is in PbTe and Bi₂Te₃.", "With spin–orbit coupling a gap in r²SCAN+rVV10 is usually too narrow, so it needn't be nearer the real one than the gap without."], "caution": "Some of these results are doubtful; see the notes after them.", "structure": {"cell": {"a": 4.42, "c": 24.235}, "sites": [["Pb", "3a", 0, 0, 0], ["Sn", "3a", 0, 0, 0.172], ["Te", "3a", 0, 0, 0.5937], ["Te", "3a", 0, 0, 0.7713]], "relaxed_in": "r²SCAN+rVV10", "starting_structure": "a calculated one from the Alexandria database"}, "values": {"host_band_gap_eV": 0.53, "stable_charges": [0, -1], "further_charges_may_be_stable": true, "transition_levels": [{"charges": "0/-1", "above_valence_band_eV": null, "below_conduction_band_eV": null}]}, "ground_state": {"method": "r²SCAN+rVV10", "program": "our DFT code", "energy_above_hull_meV_per_atom": 58, "magnetic_order": "none"}, "notes_on_the_results": {"notes": ["VASP then ran HSE06 on three of the defect's structures and on the perfect cell, with the atoms held. Those are the states that were stable in r²SCAN or might become so, and the hybrid hasn't tested any other charge. The valence-band top is the perfect cell's highest level, moved by HSE06's own step from its k-point to the true top, and the gap of 0.5 eV is HSE06's by our DFT code. Spin–orbit coupling is left out, and may narrow that gap by up to about 1 eV. The step from the perfect cell's highest filled level to the valence-band top is 0.08 eV, by two HSE06 runs in our DFT code on r²SCAN+rVV10's structures: the perfect supercell at its one k-point, and the crystal's own cell on a k-mesh. Having only one k-point shifts that level, usually downwards through the exact exchange, and counting the step from it cancels that error.", "As the Fermi level rises through the gap, the defect's charge goes from 0 to −1. (0/−1) isn't settled: at a charge of 0, not every starting structure settled in the search for a distortion that traps its hole. It isn't known whether the defect can turn positive.", "Counting from the valence-band top, the study from r²SCAN+rVV10's energies, in the same gap, has (0/−1) not settled.", "At a charge of −1, it has 3 Pb at 2.17 to 2.36 Å.", "In HSE06 some of the charge is in a band at a charge of 0, so that state is left out.", "These further numbers aren't settled. A state at a charge of 0 isn't counted, since some of the charge is in a band. If it is counted, then by HSE06's own states, at +1, 0 and −1, (0/−1) lies 0.05 eV above the valence-band top. The energy of so spread a hole depends on the cell. At its one k-point, the perfect crystal's highest filled level lies 0.08 eV below the valence-band top, and the hole gains up to 0.08 eV by exchange with itself.", "The remaining notes are on the crystal's structure and ground state.", "Another structure of this formula, one from the Materials Project in space group R-3m, lies 53 meV per atom below the crystal."]}, "run_times": {"this_property": ["Our DFT code, r²SCAN single point, 2 runs (4 atoms): 5 s (75 k-points) and 8 s (338 k-points) on 4 vCPUs (AMD EPYC).", "Our DFT code, r²SCAN single point with band energies, 5 runs (4 atoms, 196 k-points): from 5 s (bands at 4 k-points) to 13 s (bands at 99 k-points) on 4 vCPUs (AMD EPYC), summing to 41 s.", "Our DFT code, HSE06 single point with band energies (4 atoms, 108 k-points, bands at 9 k-points): 86 s on 16 vCPUs (AMD EPYC).", "Our DFT code, r²SCAN DFPT Γ-point phonons, permittivity and Born charges with their ground state (4 atoms, 196 k-points, 784-point k-mesh for the density and further k-points of its own for the field's response): 44 s on 16 vCPUs (AMD EPYC).", "pydefect, finite-size charge corrections, 15 runs: 2 to 3 s each on 4 vCPUs (AMD EPYC), summing to 44 s.", "Our DFT code, HSE06 single point of the perfect supercell for the step to the valence-band top (48 atoms, 1 k-point): 64 s on 16 vCPUs (Intel Xeon).", "Our DFT code, HSE06 single point with band edges for the step to the valence-band top (4 atoms, 147 k-points): 66 s on 16 vCPUs (Intel Xeon).", "Its runs, timed or not, include those on the perfect crystal, and the semilocal search for the defect's structures."]}}